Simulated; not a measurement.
{"formula": "Cs4InCl5", "space_group": "I4", "property": "band gap", "method": {"name": "HSE06, without phonons or spin–orbit coupling, but for the values that name the coupling", "program": "dft"}, "notes": ["HSE06's band edges were sought on its k-mesh, at points where the ground state's bands lie at or near their edges, and where its own levels pointed to a narrower gap. So a place that symmetry doesn't fix is usually taken from those bands, and is only rough.", "Coordinates of k are in the reciprocal axes of the conventional cell."], "caution": "The crystal's structure or ground state is in some doubt; see the notes after the results.", "values": {"band_gap_eV": 4.38, "gap_type": "indirect", "valence_top_at": "zone-boundary point k = (0.5, 0.5, 0.5)", "conduction_bottom_at": "near k = (0.02, 0, 0.49)", "least_direct_gap_eV": 4.43, "least_direct_gap_at": "near k = (0.25, 0, 0.5)", "band_gap_with_spin_orbit_eV": 4.35}, "structure": {"cell": {"a": 10.57, "c": 6.903}, "sites": [["Cs", "8c", 0.0941, 0.2912, 0], ["In", "2a", 0, 0, 0.5515], ["Cl", "2a", 0, 0, 0.1663], ["Cl", "8c", 0.0913, 0.2866, 0.5008]], "relaxed_in": "r²SCAN+rVV10", "starting_structure": "a calculated one from the Alexandria database"}, "ground_state": {"method": "r²SCAN+rVV10", "program": "dft", "energy_above_hull_meV_per_atom": 63, "band_gap_eV": 3.88, "magnetic_order": "none"}, "notes_on_the_results": {"notes": ["The gap with spin–orbit coupling is HSE06's, less the 0.03 eV that the coupling takes from the gap in r²SCAN on this structure.", "The remaining notes are on the crystal's structure and ground state.", "The crystal's relaxation moved far from the starting structure."], "on_the_method": {"known_error": "In our tests on ten ionic halides to which it gave 4 to 6 eV, HSE06 was 1.1 to 2.6 eV narrower than the measured band gap."}}, "run_times": {"this_property": ["HSE06 single point with band energies (10 atoms, 3×3×3 k-mesh, bands at 6 k-points): 16 s on 16 vCPUs (AMD EPYC).", "r²SCAN single point, 2 runs (10 atoms): 13 s (96 k-points) and 17 s (32 k-points) on 4 vCPUs (Intel Xeon).", "r²SCAN single point with band energies, 3 runs (10 atoms, 32 k-points): from 21 s (bands at 37 k-points) to 56 s (bands at 49 k-points) on 4 vCPUs (Intel Xeon), summing to 1.8 min.", "r²SCAN+SOC single point with band energies (10 atoms, 32 k-points, with a search for the band edges over many further k-points): 47 s on 16 vCPUs (Intel Xeon).", "Together these used 26 vCPU-minutes.", "Of these, the runs added for a study of the band edges with spin–orbit coupling (methods run: r²SCAN, r²SCAN+SOC) used 22 vCPU-minutes.", "A calculation may also rest on runs that weren't added for it."]}}